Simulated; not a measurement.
{"formula": "Sr2Ag15Zn2", "space_group": "R-3m", "property": "plasma frequency and Fermi velocity", "method": {"name": "r²SCAN", "program": "The DFT code and BoltzTraP2 26.3.1", "known_error": "In our tests on 28 metals, its plasma frequencies missed the measured ones by 13% in the median and were mostly too high, most of all in the magnets Fe and FeSn, at 1.7 and 2.6 times the measured."}, "notes": ["BoltzTraP2 interpolated the bands from 3488 irreducible k-points. The sums over the Fermi surface are at 300 K, without spin–orbit coupling. The plasma frequency is Drude's, unscreened. All electrons are taken to have one mean free path λ, which isn't calculated. Correlations that make electrons heavier are left out."], "structure": {"cell": {"a": 9.623, "c": 14.123}, "sites": [["Sr", "6c", 0, 0, 0.3416], ["Ag", "9d", 0.5, 0, 0.5], ["Ag", "18f", 0.2993, 0, 0], ["Ag", "18h", 0.1658, 0.8342, 0.1791], ["Zn", "6c", 0, 0, 0.0936]], "relaxed_in": "r²SCAN", "starting_structure": "a calculated one from the Alexandria database"}, "values": {"plasma_frequency_eV": 5.01, "rms_fermi_velocity_1e5_m_per_s": 7.49, "resistivity_times_mean_free_path_1e-16_ohm_m2": 15.8, "lowest_plasma_frequency_eV": 4.57, "highest_plasma_frequency_eV": 5.79, "resistivity_times_mean_free_path_along_best_axis_1e-16_ohm_m2": 12.7, "resistivity_times_mean_free_path_along_worst_axis_1e-16_ohm_m2": 18.1}, "ground_state": {"method": "r²SCAN", "program": "dft", "energy_above_hull_meV_per_atom": 43, "magnetic_order": "none"}, "notes_on_the_results": {"notes": ["The plasma frequency is 4.57 eV in the ab plane and 5.79 along c, with a root mean square of 5.01. On their own k-mesh, these sums have 0.34 states per eV and atom at the Fermi level.", "The resistivity times λ is 18.1 × 10⁻¹⁶ Ω m² in the ab plane and 12.7 along c, with a harmonic mean of 15.8."]}, "run_times": {"this_property": ["r²SCAN single point with band energies, 18 runs (19 atoms, 112 k-points): from 15 s (bands at 31 k-points) to 4.8 min (bands at 320 k-points) on 16 vCPUs, summing to 32 min.", "BoltzTraP2, band interpolation and Boltzmann transport, 5 runs (19 atoms): from 5 s (6 bands, 31 irreducible k-points) to 15 s (8 bands, 1,248 irreducible k-points) on 4 vCPUs (AMD EPYC), summing to 42 s.", "BoltzTraP2, band interpolation and Boltzmann transport (19 atoms, 8 bands, 3,488 irreducible k-points): 51 s on 32 vCPUs (Intel Xeon).", "Together these used 9.1 vCPU-hours."]}}